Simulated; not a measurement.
{"formula": "C18H24N2O4Pd", "space_group": "P-1", "property": "band gap", "method": {"name": "HSE06, without phonons or spin–orbit coupling, but for the values that name the coupling", "program": "dft", "known_error": "In our tests on crystals of molecules or rare-gas atoms, HSE06's gap was 2 to 4.6 eV narrower than our G₀W₀'s and 3.8 narrower than one measured band gap, though 0.3 above one edge of absorption."}, "notes": ["If this gap lies between the filled and the empty d levels of Pd, excitations within that shell can absorb light far below it.", "Coordinates of k are in the reciprocal axes of the conventional cell."], "structure": {"cell": {"a": 8.266, "b": 8.211, "c": 8.378, "alpha": 90.2, "beta": 119.18, "gamma": 116.24}, "sites": [["N", "2i", 0.2658, 0.1273, 0.2713], ["H", "2i", -0.0009, 0.2538, 0.2485], ["H", "2i", 0.071, 0.9625, 0.6928], ["H", "2i", 0.0731, 0.2534, 0.4875], ["H", "2i", 0.13, 0.5815, 0.9274], ["H", "2i", 0.1665, 0.5416, 0.7407], ["H", "2i", 0.218, 0.7593, 0.4846], ["H", "2i", 0.2189, 0.6014, 0.2294], ["H", "2i", 0.3293, 0.8909, 0.1076], ["H", "2i", 0.3863, 0.6315, 0.9781], ["H", "2i", 0.3866, 0.0964, 0.0298], ["H", "2i", 0.434, 0.366, 0.6971], ["H", "2i", 0.3989, 0.9352, 0.7996], ["Pd", "1a", 0, 0, 0], ["C", "2i", 0.0528, 0.1873, 0.361], ["C", "2i", 0.1676, 0.3386, 0.8995], ["C", "2i", 0.2126, 0.5357, 0.886], ["C", "2i", 0.2606, 0.2072, 0.4088], ["C", "2i", 0.3625, 0.7641, 0.5113], ["C", "2i", 0.3641, 0.6784, 0.3698], ["C", "2i", 0.4453, 0.3056, 0.5903], ["C", "2i", 0.4428, 0.0426, 0.153], ["C", "2i", 0.4496, 0.1384, 0.309], ["O", "2i", 0.0521, 0.2608, 0.9697], ["O", "2i", 0.2419, 0.2652, 0.8468]], "relaxed_in": "r²SCAN+rVV10", "starting_structure": "a measured one from the Crystallography Open Database"}, "values": {"band_gap_eV": 4.19, "gap_type": "indirect", "valence_top_at": "Γ", "conduction_bottom_at": "zone-boundary point k = (0.5, −0.5, 0)", "least_direct_gap_eV": 4.25, "least_direct_gap_at": "zone-boundary point k = (0.5, −0.5, 0)", "band_gap_with_spin_orbit_eV": 4.16}, "ground_state": {"method": "r²SCAN+rVV10", "program": "dft", "energy_above_hull_meV_per_atom": 131, "band_gap_eV": 2.83, "magnetic_order": "none"}, "notes_on_the_results": {"notes": ["The gap with spin–orbit coupling is HSE06's, less the 0.03 eV that the coupling takes from the gap in r²SCAN on this structure.", "The remaining notes are on the crystal's structure and ground state.", "Its volume ends 7% smaller than in the measured structure from which it began. The calculation leaves out thermal and zero-point expansion."]}, "run_times": {"this_property": ["HSE06 single point with band energies (49 atoms, 3×3×3 k-mesh, bands at 8 k-points): 24 s on 32 vCPUs (AMD EPYC).", "r²SCAN single point, 2 runs (49 atoms): 6 s (3×3×3 k-mesh) and 19 s (5×5×5 k-mesh) on 16 vCPUs (AMD EPYC).", "r²SCAN single point with band energies, 3 runs (49 atoms, 3×3×3 k-mesh): from 7 s (bands at 15 k-points) to 19 s (bands at 119 k-points) on 16 vCPUs (AMD EPYC), summing to 37 s.", "r²SCAN+SOC single point with band energies (49 atoms, 3×3×3 k-mesh, with a search for the band edges over many further k-points): 23 s on 16 vCPUs (AMD EPYC).", "Together these used 35 vCPU-minutes.", "Of these, the runs added for a study of the band edges with spin–orbit coupling (methods run: r²SCAN, r²SCAN+SOC) used 23 vCPU-minutes.", "A calculation may also rest on runs that weren't added for it."]}}